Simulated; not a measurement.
{"formula": "LaNbRu2", "space_group": "P4/mmm", "property": "plasma frequency and Fermi velocity", "method": {"name": "r²SCAN", "program": "The DFT code and BoltzTraP2 26.3.1", "known_error": "In our tests on 28 metals, its plasma frequencies missed the measured ones by 13% in the median and were mostly too high, most of all in the magnets Fe and FeSn, at 1.7 and 2.6 times the measured."}, "notes": ["BoltzTraP2 interpolated the bands from 605 irreducible k-points. The sums over the Fermi surface are at 300 K, without spin–orbit coupling. The plasma frequency is Drude's, unscreened. All electrons are taken to have one mean free path λ, which isn't calculated. Correlations that make electrons heavier are left out."], "structure": {"cell": {"a": 3.191, "c": 7.375}, "sites": [["La", "1a", 0, 0, 0], ["Nb", "1b", 0, 0, 0.5], ["Ru", "2h", 0.5, 0.5, 0.3008]], "relaxed_in": "r²SCAN", "starting_structure": "a calculated one from the Alexandria database"}, "values": {"plasma_frequency_eV": 4.83, "rms_fermi_velocity_1e5_m_per_s": 4.3, "resistivity_times_mean_free_path_1e-16_ohm_m2": 10.8, "lowest_plasma_frequency_eV": 4.28, "highest_plasma_frequency_eV": 5.08, "resistivity_times_mean_free_path_along_best_axis_1e-16_ohm_m2": 10.7, "resistivity_times_mean_free_path_along_worst_axis_1e-16_ohm_m2": 11.0}, "ground_state": {"method": "r²SCAN", "program": "dft", "energy_above_hull_meV_per_atom": 104, "magnetic_order": "none"}, "notes_on_the_results": {"notes": ["The plasma frequency is 5.08 eV in the ab plane and 4.28 along c, with a root mean square of 4.83. On their own k-mesh, these sums have 0.91 states per eV and atom at the Fermi level.", "The resistivity times λ is 10.7 × 10⁻¹⁶ Ω m² in the ab plane and 11.0 along c, with a harmonic mean of 10.8."]}, "run_times": {"this_property": ["r²SCAN single point with band energies, 5 runs (4 atoms, 576 k-points): from 7 s (bands at 105 k-points) to 35 s (bands at 605 k-points) on 4 vCPUs, summing to 72 s.", "BoltzTraP2, band interpolation and Boltzmann transport, 3 runs (4 atoms, 6 bands): from 7 s (105 irreducible k-points) to 9 s (605 irreducible k-points) on 4 vCPUs (AMD EPYC), summing to 25 s.", "Together these used 6.5 vCPU-minutes."]}}